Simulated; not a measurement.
{"series": "the reactions of one O vacancy (at O201, a vacancy of O) in a stack of amorphous HfO₂ on amorphous Al₂O₃, by the reagent", "what_changes": "the reagent", "about": "These values are gathered from the members' own records, and the series may have further members that aren't given here. A pair of members is compared in the methods that have both. The methods disagree on it if two put it in opposite orders, each by more than any stated margin, and it's otherwise too close to tell if one is within that margin. Signs are counted likewise. A percentage is null where the mean size is within the margin. Agreement between methods doesn't show that they're right.", "quantities": [{"quantity": "the barrier from the start, in eV", "methods_and_checks": [{"for": ["H that leaves", "a proton that strips its H"], "about": "Plane-wave PAW DFT, with waves that fade out about a cutoff of 510 eV and end at 561, the one k-point (¼, ¼, ¼) and 0.01 eV of Gaussian smearing. A learned potential proposed each route, and r²SCAN and HSE06 each relaxed its ends and its elastic band, unless a member's note says otherwise. The other hybrids are single points on HSE06's path, and the other functionals on r²SCAN's. Each member has its own lowest route, so the partner atoms can differ, as well as what the series changes. A route has a start and an end. Each is this route's own local minimum, with the reactants or the products side by side, and their lowest form can lie well under it. Against 10 measured activation energies of H₂'s reaction with dangling bonds and of the H's loss, with zero-point terms, HSE06 was 0.35 eV off on average (16% of their size). That missed our marks, but beat predicting no change between like cases. The others' mean misses were: HISS 0.36 eV (17%), r²SCAN 0.39 eV (18%). At the Si and Ge of a channel, its barriers counted from H₂ in the gas were on average 0.33 eV too low (21%), and its energies to free an H atom 0.48 eV too high (18%). Some of the measured barriers count from H₂ dissolved in the oxide, which could move that first error by 0.1 eV (6%) either way. Those are all in Si, SiGe, SiC or SiO₂, and no other material's, passivant's or step's energy was checked."}, {"for": ["H₂"], "about": "Plane-wave PAW DFT, with waves that fade out about a cutoff of 510 eV and end at 561, the one k-point (¼, ¼, ¼) and 0.01 eV of Gaussian smearing. A learned potential proposed each route, and r²SCAN and HSE06 each relaxed its ends and its elastic band, unless a member's note says otherwise. The other hybrids are single points on HSE06's path, and the other functionals on r²SCAN's. Each member has its own lowest route, so the partner atoms can differ, as well as what the series changes. A route has a start and an end. Each is this route's own local minimum, with the reactants or the products side by side, and their lowest form can lie well under it. A site alone was relaxed once from the clean stack's structure, with no search for lower forms. Against 10 measured activation energies of H₂'s reaction with dangling bonds and of the H's loss, with zero-point terms, HSE06 was 0.35 eV off on average (16% of their size). That missed our marks, but beat predicting no change between like cases. The others' mean misses were: HISS 0.36 eV (17%), r²SCAN 0.39 eV (18%). At the Si and Ge of a channel, its barriers counted from H₂ in the gas were on average 0.33 eV too low (21%), and its energies to free an H atom 0.48 eV too high (18%). Some of the measured barriers count from H₂ dissolved in the oxide, which could move that first error by 0.1 eV (6%) either way. Those are all in Si, SiGe, SiC or SiO₂, and no other material's, passivant's or step's energy was checked."}], "members": [{"member": "H that leaves", "note": "The step is H in the O vacancy → the vacancy + H on a nearby anion, in a cell of charge +1. In r²SCAN another route's end, with the products placed otherwise, lies 1.03 eV under this one's, so the barrier from there is that much higher.", "HSE06": 3.03, "HISS": 3.35, "r²SCAN": 3.07}, {"member": "H₂", "note": "The step is the O vacancy + H₂ → 2 H on its cations. In r²SCAN another route's end, with the products placed otherwise, lies 0.75 eV under this one's, so the barrier from there is that much higher.", "HSE06": 0.24, "HISS": 0.3, "r²SCAN": 0.15, "r²SCAN+rVV10": 0.16, "RPBE": 0.21}, {"member": "a proton that strips its H", "note": "The step is H in the O vacancy + H on a nearby anion → the vacancy + H₂, in a cell of charge +2. In HSE06 O50 has left its own site at the end, and lies 0.3 Å from the vacancy's. So the vacancy has moved, and the energies that use the end include that move. In r²SCAN another route's start, with the reactants placed otherwise, lies 0.47 eV under this one's, so the barrier from there is that much higher.", "HSE06": 0.11, "HISS": 0.19, "r²SCAN": 0.09}], "agreement": {"margin": 0.05, "all methods": {"on_each_member's_sign": {"agree": 3, "disagree": 0}, "on_each_pair's_order": {"agree": 3, "disagree": 0}}, "HISS against HSE06": {"on_each_member's_sign": {"agree": 3, "disagree": 0}, "on_each_pair's_order": {"agree": 3, "disagree": 0}, "mean_difference": 0.153, "mean_absolute_difference_as_percent_of_the_mean_size": 13.6, "mean_absolute_difference_in_changes_between_members_as_percent_of_their_mean_size": 8.9}, "r²SCAN against HSE06": {"on_each_member's_sign": {"agree": 3, "disagree": 0}, "on_each_pair's_order": {"agree": 3, "disagree": 0}, "mean_difference": -0.0233, "mean_absolute_difference_as_percent_of_the_mean_size": 4.4, "mean_absolute_difference_in_changes_between_members_as_percent_of_their_mean_size": 4.5}}}, {"quantity": "the reverse barrier, in eV", "methods_and_checks": [{"for": ["H that leaves", "a proton that strips its H"], "about": "Plane-wave PAW DFT, with waves that fade out about a cutoff of 510 eV and end at 561, the one k-point (¼, ¼, ¼) and 0.01 eV of Gaussian smearing. A learned potential proposed each route, and r²SCAN and HSE06 each relaxed its ends and its elastic band, unless a member's note says otherwise. The other hybrids are single points on HSE06's path, and the other functionals on r²SCAN's. Each member has its own lowest route, so the partner atoms can differ, as well as what the series changes. A route has a start and an end. Each is this route's own local minimum, with the reactants or the products side by side, and their lowest form can lie well under it. Against 10 measured activation energies of H₂'s reaction with dangling bonds and of the H's loss, with zero-point terms, HSE06 was 0.35 eV off on average (16% of their size). That missed our marks, but beat predicting no change between like cases. The others' mean misses were: HISS 0.36 eV (17%), r²SCAN 0.39 eV (18%). At the Si and Ge of a channel, its barriers counted from H₂ in the gas were on average 0.33 eV too low (21%), and its energies to free an H atom 0.48 eV too high (18%). Some of the measured barriers count from H₂ dissolved in the oxide, which could move that first error by 0.1 eV (6%) either way. Those are all in Si, SiGe, SiC or SiO₂, and no other material's, passivant's or step's energy was checked."}, {"for": ["H₂"], "about": "Plane-wave PAW DFT, with waves that fade out about a cutoff of 510 eV and end at 561, the one k-point (¼, ¼, ¼) and 0.01 eV of Gaussian smearing. A learned potential proposed each route, and r²SCAN and HSE06 each relaxed its ends and its elastic band, unless a member's note says otherwise. The other hybrids are single points on HSE06's path, and the other functionals on r²SCAN's. Each member has its own lowest route, so the partner atoms can differ, as well as what the series changes. A route has a start and an end. Each is this route's own local minimum, with the reactants or the products side by side, and their lowest form can lie well under it. A site alone was relaxed once from the clean stack's structure, with no search for lower forms. Against 10 measured activation energies of H₂'s reaction with dangling bonds and of the H's loss, with zero-point terms, HSE06 was 0.35 eV off on average (16% of their size). That missed our marks, but beat predicting no change between like cases. The others' mean misses were: HISS 0.36 eV (17%), r²SCAN 0.39 eV (18%). At the Si and Ge of a channel, its barriers counted from H₂ in the gas were on average 0.33 eV too low (21%), and its energies to free an H atom 0.48 eV too high (18%). Some of the measured barriers count from H₂ dissolved in the oxide, which could move that first error by 0.1 eV (6%) either way. Those are all in Si, SiGe, SiC or SiO₂, and no other material's, passivant's or step's energy was checked."}], "members": [{"member": "H that leaves", "note": "The step is H in the O vacancy → the vacancy + H on a nearby anion, in a cell of charge +1. In r²SCAN another route's end, with the products placed otherwise, lies 1.03 eV under this one's, so the barrier from there is that much higher.", "HSE06": 0.16, "HISS": 0.21, "r²SCAN": 0.06}, {"member": "H₂", "note": "The step is the O vacancy + H₂ → 2 H on its cations. In r²SCAN another route's end, with the products placed otherwise, lies 0.75 eV under this one's, so the barrier from there is that much higher.", "HSE06": 1.27, "HISS": 1.51, "r²SCAN": 1.24, "r²SCAN+rVV10": 1.22, "RPBE": 1.01}, {"member": "a proton that strips its H", "note": "The step is H in the O vacancy + H on a nearby anion → the vacancy + H₂, in a cell of charge +2. In HSE06 O50 has left its own site at the end, and lies 0.3 Å from the vacancy's. So the vacancy has moved, and the energies that use the end include that move. In r²SCAN another route's start, with the reactants placed otherwise, lies 0.47 eV under this one's, so the barrier from there is that much higher.", "HSE06": 2.09, "HISS": 2.25, "r²SCAN": 2.11}], "agreement": {"margin": 0.05, "all methods": {"on_each_member's_sign": {"agree": 3, "disagree": 0}, "on_each_pair's_order": {"agree": 3, "disagree": 0}}, "HISS against HSE06": {"on_each_member's_sign": {"agree": 3, "disagree": 0}, "on_each_pair's_order": {"agree": 3, "disagree": 0}, "mean_difference": 0.15, "mean_absolute_difference_as_percent_of_the_mean_size": 12.8, "mean_absolute_difference_in_changes_between_members_as_percent_of_their_mean_size": 9.8}, "r²SCAN against HSE06": {"on_each_member's_sign": {"agree": 3, "disagree": 0}, "on_each_pair's_order": {"agree": 3, "disagree": 0}, "mean_difference": -0.0367, "mean_absolute_difference_as_percent_of_the_mean_size": 4.3, "mean_absolute_difference_in_changes_between_members_as_percent_of_their_mean_size": 6.2}}}, {"quantity": "the reaction energy, in eV", "methods_and_checks": [{"for": ["H that leaves", "a proton that strips its H"], "about": "Plane-wave PAW DFT, with waves that fade out about a cutoff of 510 eV and end at 561, the one k-point (¼, ¼, ¼) and 0.01 eV of Gaussian smearing. A learned potential proposed each route, and r²SCAN and HSE06 each relaxed its ends and its elastic band, unless a member's note says otherwise. The other hybrids are single points on HSE06's path, and the other functionals on r²SCAN's. Each member has its own lowest route, so the partner atoms can differ, as well as what the series changes. A route has a start and an end. Each is this route's own local minimum, with the reactants or the products side by side, and their lowest form can lie well under it. Against 10 measured activation energies of H₂'s reaction with dangling bonds and of the H's loss, with zero-point terms, HSE06 was 0.35 eV off on average (16% of their size). That missed our marks, but beat predicting no change between like cases. The others' mean misses were: HISS 0.36 eV (17%), r²SCAN 0.39 eV (18%). At the Si and Ge of a channel, its barriers counted from H₂ in the gas were on average 0.33 eV too low (21%), and its energies to free an H atom 0.48 eV too high (18%). Some of the measured barriers count from H₂ dissolved in the oxide, which could move that first error by 0.1 eV (6%) either way. Those are all in Si, SiGe, SiC or SiO₂, and no other material's, passivant's or step's energy was checked."}, {"for": ["H₂"], "about": "Plane-wave PAW DFT, with waves that fade out about a cutoff of 510 eV and end at 561, the one k-point (¼, ¼, ¼) and 0.01 eV of Gaussian smearing. A learned potential proposed each route, and r²SCAN and HSE06 each relaxed its ends and its elastic band, unless a member's note says otherwise. The other hybrids are single points on HSE06's path, and the other functionals on r²SCAN's. Each member has its own lowest route, so the partner atoms can differ, as well as what the series changes. A route has a start and an end. Each is this route's own local minimum, with the reactants or the products side by side, and their lowest form can lie well under it. A site alone was relaxed once from the clean stack's structure, with no search for lower forms. Against 10 measured activation energies of H₂'s reaction with dangling bonds and of the H's loss, with zero-point terms, HSE06 was 0.35 eV off on average (16% of their size). That missed our marks, but beat predicting no change between like cases. The others' mean misses were: HISS 0.36 eV (17%), r²SCAN 0.39 eV (18%). At the Si and Ge of a channel, its barriers counted from H₂ in the gas were on average 0.33 eV too low (21%), and its energies to free an H atom 0.48 eV too high (18%). Some of the measured barriers count from H₂ dissolved in the oxide, which could move that first error by 0.1 eV (6%) either way. Those are all in Si, SiGe, SiC or SiO₂, and no other material's, passivant's or step's energy was checked."}], "members": [{"member": "H that leaves", "note": "The step is H in the O vacancy → the vacancy + H on a nearby anion, in a cell of charge +1. In r²SCAN another route's end, with the products placed otherwise, lies 1.03 eV under this one's, so the barrier from there is that much higher.", "HSE06": 2.88, "HISS": 3.14, "r²SCAN": 3.01}, {"member": "H₂", "note": "The step is the O vacancy + H₂ → 2 H on its cations. In r²SCAN another route's end, with the products placed otherwise, lies 0.75 eV under this one's, so the barrier from there is that much higher.", "HSE06": -1.03, "HISS": -1.2, "r²SCAN": -1.1, "r²SCAN+rVV10": -1.07, "RPBE": -0.8}, {"member": "a proton that strips its H", "note": "The step is H in the O vacancy + H on a nearby anion → the vacancy + H₂, in a cell of charge +2. In HSE06 O50 has left its own site at the end, and lies 0.3 Å from the vacancy's. So the vacancy has moved, and the energies that use the end include that move. In r²SCAN another route's start, with the reactants placed otherwise, lies 0.47 eV under this one's, so the barrier from there is that much higher.", "HSE06": -1.97, "HISS": -2.06, "r²SCAN": -2.02}], "agreement": {"margin": 0.05, "all methods": {"on_each_member's_sign": {"agree": 3, "disagree": 0}, "on_each_pair's_order": {"agree": 3, "disagree": 0}}, "HISS against HSE06": {"on_each_member's_sign": {"agree": 3, "disagree": 0}, "on_each_pair's_order": {"agree": 3, "disagree": 0}, "mean_difference": 0.0, "mean_absolute_difference_as_percent_of_the_mean_size": 8.8, "mean_absolute_difference_in_changes_between_members_as_percent_of_their_mean_size": 8.9}, "r²SCAN against HSE06": {"on_each_member's_sign": {"agree": 3, "disagree": 0}, "on_each_pair's_order": {"agree": 3, "disagree": 0}, "mean_difference": 0.00333, "mean_absolute_difference_as_percent_of_the_mean_size": 4.3, "mean_absolute_difference_in_changes_between_members_as_percent_of_their_mean_size": 4.1}}}]}